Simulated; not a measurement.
{"formula": "Ca6Sb2ON", "space_group": "Fm-3m", "property": "plasma frequency and Fermi velocity", "method": {"name": "r²SCAN", "program": "The DFT code and BoltzTraP2 26.3.1", "known_error": "In our tests on 28 metals, its plasma frequencies missed the measured ones by 13% in the median and were mostly too high, most of all in the magnets Fe and FeSn, at 1.7 and 2.6 times the measured."}, "notes": ["BoltzTraP2 interpolated the bands from 104 irreducible k-points. The sums over the Fermi surface are at 300 K, without spin–orbit coupling. The plasma frequency is Drude's, unscreened. All electrons are taken to have one mean free path λ, which isn't calculated. Correlations that make electrons heavier are left out."], "structure": {"cell": {"a": 9.626}, "sites": [["Ca", "24e", 0.2522, 0, 0], ["Sb", "8c", 0.25, 0.25, 0.25], ["O", "4a", 0, 0, 0], ["N", "4b", 0.5, 0.5, 0.5]], "relaxed_in": "r²SCAN", "starting_structure": "a calculated one from the Alexandria database"}, "values": {"plasma_frequency_eV": 2.79, "rms_fermi_velocity_1e5_m_per_s": 5.47, "resistivity_times_mean_free_path_1e-16_ohm_m2": 35.7}, "ground_state": {"method": "r²SCAN", "program": "dft", "energy_above_hull_meV_per_atom": 41, "magnetic_order": "none"}, "notes_on_the_results": {"notes": ["On their own k-mesh, these sums have 0.22 states per eV and atom at the Fermi level."]}, "run_times": {"this_property": ["r²SCAN single point with band energies, 2 runs (10 atoms, 6×6×6 k-mesh): 11 s (bands at 20 k-points) and 15 s (bands at 45 k-points) on 4 vCPUs (AMD EPYC).", "r²SCAN single point with band energies, 3 runs (10 atoms, 6×6×6 k-mesh): from 10 s (bands at 104 k-points) to 15 s (bands at 320 k-points) on 16 vCPUs (AMD EPYC), summing to 39 s.", "BoltzTraP2, band interpolation and Boltzmann transport, 3 runs (10 atoms, 5 bands): from 4 s (20 irreducible k-points) to 5 s (104 irreducible k-points) on 4 vCPUs (AMD EPYC), summing to 14 s.", "Together these used 13 vCPU-minutes."]}}